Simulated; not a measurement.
{"subject": "Diffusion of one C adatom on Mg(0001)", "series": ["Adatoms on Mg(0001), in which the adatom changes", "C adatoms on metals' close-packed faces, in which the substrate's metal changes"], "substrate": "The cell has Mg₆₄ and one adatom, in 12.71 × 12.71 Å at 60°, and is 23.2 Å high. It was cut from the hcp crystal (a = 3.177 Å in r²SCAN+rVV10, and r²SCAN+rVV10's c/a of 1.618), with close-packed rows along x, and its lowest 32 atoms are held. The clean slab was relaxed in each semilocal method, also from one random shake, which found nothing lower by over 0.02 eV. No other reconstruction was tried, whatever the real face does.", "method": {"r²SCAN+rVV10": "Plane-wave PAW in the DFT code, with a cutoff of 450 eV (the middle of a smooth one), 3 × 3 k-points centred on Γ, Gaussian smearing of 0.15 eV extrapolated to zero, and a dipole correction. Sites and saddles were run without spin, unless a test of each found a lower magnetic state. Each site and saddle is converged to 0.03 eV/Å on DFT's own forces, and each saddle's DFT curvature along its path is negative or nearly zero, unless a doubt says otherwise. Forces had an SCF tolerance of 1e-6 eV an atom, which is looser than the default. Each energy had the default, and the program's search for lower electronic states.", "PBEsol": "Converged in the same way at its own lattice constant (-0.0%), with a cutoff of 420 eV. Its points began at r²SCAN+rVV10's, and it had no search of its own for other sites or paths.", "RPBE": "Converged in the same way at its own lattice constant (+1.7%), with a cutoff of 420 eV. Its points began at r²SCAN+rVV10's, and it had no search of its own for other sites or paths.", "search": "The learned potential PET-MAD-S v1.6.0 and then PET-OMAD-S v1.0.0, corrected to this case's 7 r²SCAN+rVV10 points, proposed the structures. From 6 unlike places it found 0 sites and traced 0 paths between sites. Exchange with the surface's atoms isn't covered. Every energy here is DFT's, but which sites a saddle joins, and the stability of each point in other directions, rest on that corrected potential.", "left_out": "The energies have no zero-point or thermal part, and no spin–orbit coupling. The cell is neutral, and the surface has no defects but those named."}, "known_errors": ["Against 87 measured barriers on flat faces, mostly of metals, r²SCAN+rVV10's median error is 26% (0.08 eV), more often too high than too low, which misses our mark of 20%. Between cases that share an adatom or a substrate and differ by over 0.1 eV, it has the right order in 169 of 186 pairs, with a mean error of 47% of the mean difference. The measurements have errors too, and those of different laboratories sometimes differ severalfold. On the 67 that all three have, the median errors are 25% in r²SCAN+rVV10, 26% in PBEsol and 19% in RPBE.", "Against 26 measured adsorption energies of metal atoms, nearly all on metals, r²SCAN+rVV10's median error is 26% (0.53 eV; always guessing the measured median gives 15%), and it binds too strongly in 21. That misses our mark of 10%.", "A harder search from other starts, begun on another potential, was made for 24 random cases of this sort. It changed none of 31 barriers by over 0.03 eV, and 2 more had a value in only one of the searches. Rearranged structures are only met by chance, and it met one over 0.1 eV below the usual search's lowest in 1 of those cases. In one its lowest site was 1.6 eV (20%) higher.", "In 15 random cases on flat metals, two more layers with a finer k-mesh and more vacuum changed barriers by a mean of 0.01 eV (2% of their mean size) and at most 0.03 eV, and adsorption energies by a mean of 0.04 eV (1% or less of their mean size) and at most 0.14 eV. In 1 case the larger cell gave no barrier. In one more the two cells' lowest sites were unlike structures, 2.8 eV apart.", "In 11 random cases on flat metals, a wider cell changed barriers by a mean of 0.01 eV (3% of their mean size) and at most 0.07 eV, and adsorption energies by a mean of 0.04 eV (1% of their mean size) and at most 0.11 eV. In one more the two cells' lowest sites were unlike structures, 1.1 eV apart."], "meanings": "An adsorption energy is from the clean slab and the free atom, and is negative where the atom binds. A barrier for hopping is the highest saddle on the lowest route that was found from the adatom's lowest site to a copy of it, less that site's energy. A structure counts as rearranged, and not as a site, if an atom of the slab has left its place, or if the adatom lies over 2 Å below where it would touch the slab from above (by covalent radii).", "energies_eV": {"adsorption energy in the rearranged structure": {"r²SCAN+rVV10": -6.535, "PBEsol": -7.0, "RPBE": -6.072}}, "not_found": ["r²SCAN+rVV10 has no barrier for hopping in the easiest direction, as the starts that were followed sank or reacted on the learned potential. That is no proof that DFT has no site on the surface."], "agreement_between_methods": ["They agree on the sign of each energy that more than one of them gives."], "sites_and_saddles_in_r²SCAN+rVV10": {"rearranged structure": {"place": "beneath the surface", "nearest_neighbours_A": "3 Mg at 2.18, 3 Mg at 2.22", "height_over_the_clean_slab's_outermost_atom_A": -1.27, "most_displaced_atom_of_the_slab": "Mg, by 0.11 Å", "adatom's_Hirshfeld_moment_muB": 0.0, "change_in_the_work_function_eV": -0.04, "atoms_around_the_adatom_A": "C 0.00 0.00 0.00; Mg 0.00 -1.84 1.16; Mg -1.60 0.92 1.16; Mg 1.60 0.92 1.16; Mg -1.55 -0.89 -1.32; Mg 1.55 -0.89 -1.32; Mg 0.00 1.79 -1.32; Mg -3.25 -1.88 1.30; Mg 0.00 3.75 1.30; Mg 3.25 -1.88 1.30; Mg 0.00 -3.75 -1.42; Mg -3.25 1.88 -1.42; Mg 3.25 1.88 -1.42"}}, "clean_surface": {"work_function_eV": {"r²SCAN+rVV10": 3.96, "PBEsol": 3.86, "RPBE": 3.73}}, "free_atom": {"moment_muB": {"r²SCAN+rVV10": 2.0, "PBEsol": 2.0, "RPBE": 2.0}}, "run_times": ["r²SCAN+rVV10 relaxation of a bulk metal in the DFT code (2 atoms): 15 s on 8 vCPUs (AMD EPYC).", "r²SCAN+rVV10 relaxation of a clean slab (64 atoms): 142 s on 16 vCPUs (AMD EPYC).", "search for sites and paths on the learned potential PET-MAD-S v1.6.0 (65 atoms): 151 s on 8 vCPUs (AMD EPYC).", "r²SCAN+rVV10 single points that steer the search in the DFT code, 2 runs (65 atoms): 13 s each on one H100.", "search for sites and paths on the learned potential PET-OMAD-S v1.0.0, corrected to the DFT points so far, 3 runs (65 atoms): 31 to 48 s each on 8 vCPUs (AMD EPYC, Intel Xeon).", "r²SCAN+rVV10 points that settle a minimum, and its search for lower states, in the DFT code (65 atoms): 29 s on one H100.", "r²SCAN+rVV10 single point of a clean slab, with the search for lower states, in the DFT code (64 atoms): 157 s on 16 vCPUs (AMD EPYC).", "r²SCAN+rVV10 states of a free atom in the DFT code (1 atoms): 32 s on 8 vCPUs (AMD EPYC).", "PBEsol relaxation of a bulk metal in the DFT code (2 atoms): 7 s on 8 vCPUs (AMD EPYC).", "PBEsol relaxation of a clean slab, 2 runs (64 atoms): 26 to 138 s each on 16 vCPUs (AMD EPYC, Intel Xeon).", "PBEsol single point of a clean slab, with the search for lower states, in the DFT code (64 atoms): 162 s on 16 vCPUs (Intel Xeon).", "PBEsol states of a free atom in the DFT code (1 atoms): 39 s on 8 vCPUs (AMD EPYC).", "PBEsol points that settle a minimum, and its search for lower states, in the DFT code (65 atoms): 30 s on one H100.", "RPBE relaxation of a bulk metal in the DFT code (2 atoms): 7 s on 8 vCPUs (AMD EPYC).", "RPBE relaxation of a clean slab, 2 runs (64 atoms): 17 to 274 s each on 16 vCPUs (AMD EPYC, Intel Xeon).", "RPBE single point of a clean slab, with the search for lower states, in the DFT code (64 atoms): 136 s on 16 vCPUs (AMD EPYC).", "RPBE states of a free atom in the DFT code (1 atoms): 84 s on 8 vCPUs (AMD EPYC 9755).", "RPBE points that settle a minimum, and its search for lower states, in the DFT code (65 atoms): 25 s on one H100."]}